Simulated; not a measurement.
{"formula": "C30H22N8O2", "space_group": "P-1", "property": "orbital make-up of the electronic states", "method": {"name": "r²SCAN+rVV10, with Löwdin's projections of the states", "program": "our DFT code", "known_error": "In our tests on 61 crystals, our DFT code and VASP agreed within 0.05 eV on a centre and 1 point on a share nine times in ten, but another choice of orbitals often changes a share by 10 to 60% of itself, and typically moves a centre by 0.1 eV, or by 0.3 for an early metal's d and 0.7 for a metal's p."}, "notes": ["Our DFT code projects the states on free atoms' orbitals, made orthogonal by Löwdin's method, and our own script averages over energy, so counts and shares are approximate.", "A shell's centre is the mean energy of the middle 80% of its filled states, over all its element's atoms, and its marks are the means around their 10% and 90% points. Its count includes its share of the bonds, so a formally empty shell has one too.", "What a shell has below the lowest energy that is counted, as in the 2s bands of N, O and F, is left out, so its count can be short.", "Energies are from the valence-band top, and states are counted down to −12 eV. A shell may have gaps between its marks, so its centre is a mean and needn't be a level. Weight in a distant band can pull a mark far out, and the centre too.", "The shares of the highest filled and the lowest empty state are means over any states that are degenerate with them. Those within 0.3 eV can differ, since a flatter band nearby can outweigh that state.", "The rest of the states lies in shells that aren't named, such as most elements' outer s, or in no orbital, as between the atoms."], "caution": "The crystal's structure or ground state is in some doubt; see the notes after the results.", "values": {"filled_shells": {"C 2p": {"electrons_per_atom": 2.7, "centre_eV": -4.97, "lower_mark_eV": -9.7, "upper_mark_eV": -1.0}, "H 1s": {"electrons_per_atom": 0.6, "centre_eV": -5.77, "lower_mark_eV": -9.7, "upper_mark_eV": -3.0}, "O 2p": {"electrons_per_atom": 5.1, "centre_eV": -2.98, "lower_mark_eV": -6.8, "upper_mark_eV": -0.9}, "N 2p": {"electrons_per_atom": 3.5, "centre_eV": -3.6, "lower_mark_eV": -9.0, "upper_mark_eV": -0.6}}, "shares_within_0.3_eV_of_the_valence_band_top_percent": {"C 2p": 59, "N 2p": 31, "H 1s": 2, "O 2p": 1, "the rest": 6}, "shares_within_0.3_eV_of_the_conduction_band_bottom_percent": {"C 2p": 57, "N 2p": 39, "the rest": 3}, "shares_of_the_highest_filled_state_percent": {"C 2p": 62, "N 2p": 29, "H 1s": 1, "O 2p": 1, "the rest": 7}, "shares_of_the_lowest_empty_state_percent": {"C 2p": 56, "N 2p": 40, "the rest": 3}}, "structure": {"cell": {"a": 5.786, "b": 8.382, "c": 13.459, "alpha": 75.58, "beta": 83.3, "gamma": 68.39}, "sites": [["C", "2i", 0.0564, 0.3078, 0.2852], ["C", "2i", 0.0525, 0.6891, 0.9754], ["C", "2i", 0.0876, 0.4468, 0.4079], ["C", "2i", 0.0762, 0.135, 0.7508], ["C", "2i", 0.1085, 0.2871, 0.1776], ["C", "2i", 0.0993, 0.6097, 0.5301], ["C", "2i", 0.1012, 0.7721, 0.6444], ["C", "2i", 0.1833, 0.25, 0.9804], ["C", "2i", 0.1881, 0.5531, 0.4394], ["C", "2i", 0.1684, 0.914, 0.6653], ["C", "2i", 0.2884, 0.1728, 0.7109], ["C", "2i", 0.3511, 0.235, 0.1378], ["C", "2i", 0.3884, 0.2122, 0.0379], ["C", "2i", 0.3775, 0.9483, 0.6173], ["C", "2i", 0.439, 0.0793, 0.6411], ["H", "2i", 0.0551, 0.7895, 0.1986], ["H", "2i", 0.207, 0.2369, 0.9016], ["H", "2i", 0.2173, 0.6486, 0.0202], ["H", "2i", 0.3261, 0.5978, 0.3914], ["H", "2i", 0.3351, 0.2727, 0.7336], ["H", "2i", 0.3732, 0.5137, 0.2298], ["H", "2i", 0.3834, 0.5128, 0.8358], ["H", "2i", 0.3969, 0.8929, 0.3934], ["H", "2i", 0.5058, 0.2101, 0.1846], ["H", "2i", 0.426, 0.8328, 0.9956], ["H", "2i", 0.4896, 0.8699, 0.5646], ["O", "2i", 0.478, 0.5774, 0.1908], ["N", "2i", 0.0164, 0.0086, 0.7293], ["N", "2i", 0.0906, 0.673, 0.878], ["N", "2i", 0.154, 0.4068, 0.3139], ["N", "2i", 0.181, 0.7254, 0.557]], "relaxed_in": "r²SCAN+rVV10", "starting_structure": "a measured one from the Crystallography Open Database"}, "ground_state": {"method": "r²SCAN+rVV10", "program": "our DFT code", "energy_above_hull_meV_per_atom": 228, "magnetic_order": "none"}, "notes_on_the_results": {"notes": ["The remaining notes are on the crystal's structure and ground state.", "Its volume ends 7% smaller than in the measured structure from which it began. The calculation leaves out thermal and zero-point expansion.", "In our tests on crystals of molecules, so narrow a gap in r²SCAN+rVV10 was typically 25 to 40% narrower than HSE06's, which may itself be too narrow."]}, "run_times": {"this_property": ["Our DFT code, r²SCAN+rVV10 single point with density of states (62 atoms, 60 k-points, 440-point k-mesh for the density of states): 3.0 min on 16 vCPUs (AMD EPYC)."]}}